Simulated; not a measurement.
{"property": "how strain changes a point defect's energies", "host": "B20 CoSi", "formula": "CoSi", "defect": "W on a site of Co", "symbol": "W_Co", "method": "Plane-wave PAW DFT, in a supercell of 128 sites with 4×4×4 k-points, Methfessel–Paxton smearing of 0.2 eV and the defect's own symmetry, at 0 K and without vibrations, dispersion or spin–orbit coupling. It started on that site and was rattled and relaxed, and no other site was searched. PBEsol relaxed the atoms to 0.005 eV/Å without strain, and to 0.01 at each strain of the series. r²SCAN and RPBE each moved the atoms again, without strain. Each method has its own lattice and elastic constants, and its cutoff's middle is 390 eV in PBEsol, 570 eV in r²SCAN and 390 eV in RPBE. Each relaxed cell was searched for lower electronic states of that symmetry. A strained one starts from the unstrained structure and magnetic order, so another form may come lower under strain. Dipoles come from the stress less the perfect supercell's, averaged over the defect's own symmetry.", "known_error": "On about 4×4×4 k-points the main method (PBEsol, or RPBE in Fe, Co and Ni) missed 63 measured volumes of solutes and vacancies in elemental metals by just over 25% of their mean size on average, with every clear sign right, which narrowly fails a mark that was set beforehand. It was worst in iron and for both vacancies that were checked, whose contractions came out about twice the measured ones. No compound was checked. The series' departures from straight lines depend on the k-mesh, and are unsure.", "definitions": "Strain and stress are positive in tension. The conventional cell's a lies along x and its b in the plane of x and y, and tensors are listed as xx, yy, zz, yz, xz and xy. The elastic dipole is minus the formation energy's slope in the strain, with the atoms' chemical potentials fixed. The relaxation volume is that energy's slope in the pressure, where 1 Å³ is 6.24 meV/GPa. It's the crystal's change of volume at a fixed number of sites. An atom's listed neighbours are only its nearest, and may leave out bonds that are over about a tenth longer. Under biaxial strain the crystal is a film on the named plane with a free face, and under uniaxial stress a bar along the named direction with free sides, both by linear elasticity.", "notes": [], "host_crystal": {"space_group": "P2_13", "a_b_c_Å": {"PBEsol": [4.385, 4.385, 4.385], "r²SCAN": [4.382, 4.382, 4.382], "RPBE": [4.458, 4.458, 4.458]}, "volume_per_atom_Å3": {"PBEsol": 10.54, "r²SCAN": 10.52, "RPBE": 11.08}, "bulk_modulus_GPa": {"PBEsol": 241, "r²SCAN": 246, "RPBE": 208}, "elastic_constants_in_PBEsol_GPa": {"C11": 406, "C12": 159, "C44": 131}}, "structure_in_PBEsol": {"point_group_within_0.04_Å": "3", "in_words": "One W has 7 Si at 2.36 to 2.53 Å, and lies on a site of Co, which in the perfect crystal has 7 neighbours at a mean 2.35 Å.", "nearest_atoms_Å": ["W 0.00 0.00 0.00", "Si -1.36 -1.36 -1.36", "Si 0.11 0.94 -2.22", "Si 0.94 -2.22 0.11", "Si -2.22 0.11 0.94", "Si 2.35 0.09 0.93", "Si 0.09 0.93 2.35", "Si 0.93 2.35 0.09"]}, "change_in_the_cell's_moment_μB": {"PBEsol": 0.0, "r²SCAN": 3.5, "RPBE": 0.0}, "guest's_moment_μB": {"PBEsol": 0.0, "r²SCAN": 0.4, "RPBE": 0.0}, "Bader_charges_and_volumes_in_PBEsol": "W -0.11 e and 14.4 Å³; the perfect host's Co -0.54 e and 11.1 Å³; the perfect host's Si +0.54 e and 10.0 Å³", "elastic_dipole_eV": {"PBEsol": [15.9, 15.9, 15.9, 0.1, 0.1, 0.1], "r²SCAN": [18.1, 18.1, 18.1, 0.7, 0.7, 0.7], "RPBE": [14.4, 14.4, 14.4, 0.0, 0.0, 0.0]}, "relaxation_volume_Å3": {"PBEsol": 10.6, "r²SCAN": 11.7, "RPBE": 11.1}, "slopes_of_the_formation_energy": {"meV_per_%_of_biaxial_strain": {"(0 0 1)": {"PBEsol": -194, "r²SCAN": -223, "RPBE": -174}}, "meV_per_%_of_strain_under_uniaxial_stress": {"[1 0 0]": {"PBEsol": -70, "r²SCAN": -81, "RPBE": -62}}}, "agreement_of_the_methods": "Each of the defect's volumes and slopes has 3 methods. Of the 3 that aren't close to zero, they agree on every sign, and their range is a median 22% of the largest size.", "series_in_PBEsol": {"hydrostatic_pressure": {"volume_change_%": [-1.5, 0.0, 1.5], "pressure_GPa": [3.76, 0.0, -3.48], "defect": {"change_in_formation_energy_meV": [244, 0, -234], "mean_distance_from_W_to_its_7_nearest_Si_Å": [2.442, 2.454, 2.465]}}, "biaxial_strain_on_(0 0 1)": {"strain_%": [-2.0, -1.0, 0.0, 1.0, 2.0], "stress_GPa": [-9.63, -4.6, 0.0, 4.21, 8.05], "volume_change_per_unit_strain": 1.22, "defect": {"change_in_formation_energy_meV": [407, 199, 0, -189, -369], "mean_distance_from_W_to_its_7_nearest_Si_Å": [2.437, 2.445, 2.454, 2.464, 2.474]}}, "uniaxial_stress_along_[1 0 0]": {"strain_%": [-1.0, 0.0, 1.0], "stress_GPa": [-3.31, 0.0, 3.02], "volume_change_per_unit_strain": 0.44, "defect": {"change_in_formation_energy_meV": [71, 0, -68], "mean_distance_from_W_to_its_7_nearest_Si_Å": [2.451, 2.454, 2.458]}}}, "run_times": ["PBEsol relaxation, in the DFT code (128 atoms): 27 s on 32 vCPUs (AMD EPYC).", "PBEsol relaxation and search for lower states of the perfect supercell, in the DFT code (128 atoms): 75 s on 32 vCPUs (AMD EPYC).", "PBEsol relaxation and search for lower states, in the DFT code (128 atoms): 405 s on 32 vCPUs (AMD EPYC).", "PBEsol relaxations and searches for lower states under strain of the perfect supercell, in the DFT code, 3 runs (128 atoms): 165 to 366 s each on 32 vCPUs (AMD EPYC).", "PBEsol relaxations and searches for lower states under strain, in the DFT code, 3 runs (128 atoms): 616 to 1,997 s each on 32 vCPUs (AMD EPYC).", "r²SCAN relaxation and search for lower states of the perfect supercell, in the DFT code (128 atoms): 139 s on 32 vCPUs (AMD EPYC).", "r²SCAN relaxation and search for lower states, in the DFT code (128 atoms): 2,288 s on 32 vCPUs (Intel Xeon).", "RPBE relaxation and search for lower states of the perfect supercell, in the DFT code (128 atoms): 73 s on 32 vCPUs (AMD EPYC).", "RPBE relaxation and search for lower states, in the DFT code (128 atoms): 313 s on 32 vCPUs (AMD EPYC)."]}